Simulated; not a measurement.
{"formula": "Zn7P10", "space_group": "Fdd2", "property": "point defect", "of": {"defect": "N on P's site", "site": ["P", "16b", 0.0439, 0.4402, 0.8615]}, "method": {"name": "HSE06 supercell at one k-point, with the atoms held where r²SCAN left them after a search in PBEsol, and corrected for its size", "program": "VASP 6.6.1, with our DFT code for the band gap and the permittivities, and pydefect 0.10.1 for the correction"}, "notes": ["An electron that might trap itself beside it wasn't sought. Only the nearest neighbours are listed, so longer bonds may be left out.", "The remaining notes are on the crystal's structure and ground state.", "The gap in r²SCAN is typically 20 to 30% too narrow, by our tests."], "caution": "Some of these results are doubtful; see the notes after them.", "structure": {"cell": {"a": 21.507, "b": 26.074, "c": 4.36}, "sites": [["Zn", "8a", 0, 0, 0], ["Zn", "16b", 0.0002, 0.2019, 0.4709], ["Zn", "16b", 0.1117, 0.2896, 0.6666], ["Zn", "16b", 0.1204, 0.4226, 0.2698], ["P", "16b", 0.036, 0.1376, 0.821], ["P", "16b", 0.0416, 0.0611, 0.6375], ["P", "16b", 0.0439, 0.4402, 0.8615], ["P", "16b", 0.0497, 0.3696, 0.5967], ["P", "16b", 0.0798, 0.2482, 0.2149]], "relaxed_in": "r²SCAN", "starting_structure": "a calculated one from the Materials Cloud three-dimensional crystals database, as copied in the data set Massive Atomic Diversity"}, "values": {"host_band_gap_eV": 2.12, "stable_charges": [0, -2], "transition_levels": [{"charges": "0/-2", "above_valence_band_eV": 2.1, "below_conduction_band_eV": 0.01}]}, "ground_state": {"method": "r²SCAN", "program": "our DFT code", "energy_above_hull_meV_per_atom": 71, "magnetic_order": "none"}, "notes_on_the_results": {"notes": ["Charges from +2 to −2 were calculated, in a supercell of 102 atoms whose images lie 12.6 Å apart. There, at one mean-value k-point, away from Γ, VASP relaxed 20 defect structures with PBEsol, and then, with r²SCAN, the best at each charge that the defect held. A relaxation stops, often at its first step in the second functional, once it is predicted to gain under 4 meV more in the first or 8 meV in the second, and that gain is counted. One that runs out of steps may have up to 50 meV left. The size correction (after Kumagai and Oba) uses a static permittivity of 18 to 20 by axis. Of three sites it is on the one that is lowest at a charge of 0, by 0.04 and 0.45 eV in PBEsol. Its other charges were started only there, and on another site its levels may differ. Of the five sites that P has, only three were calculated.", "VASP then ran HSE06 on four of the defect's structures and on the perfect cell, with the atoms held. Those are the states that were stable in r²SCAN or might become so, and the hybrid hasn't tested any other charge. The valence-band top is the perfect cell's highest level, moved by r²SCAN's step from its k-point to the true top, and the gap of 2.1 eV is HSE06's by our DFT code.", "As the Fermi level rises through the gap, the defect's charge goes from 0 to −2. (0/−2) lies 2.10 eV above the valence-band top and 0.01 eV below the conduction-band bottom. It takes more than one electron at once (negative U), and there the charge −1 lies 0.20 eV higher. No positive state was found to be stable in the gap (though the crossing (+2/0) lies only 0.08 eV inside the valence band).", "Counting from the valence-band top, the study from r²SCAN's energies, in the same gap, has (0/−2) at 2.02 eV.", "At a charge of 0, it has 2 P at 1.76 Å and 2 Zn at 2.27 to 2.35 Å, where P had 2 P at 2.19 Å and 2 Zn at 2.41 to 2.47 Å, and lies 0.3 Å off the site. At a charge of −2, it has 1 P at 1.66 Å and 2 Zn at 2.01 to 2.04 Å, where P had 2 P at 2.19 Å and 2 Zn at 2.41 to 2.47 Å (of which 1 P is now 2.88 Å away), and lies 0.7 Å off the site.", "That near the conduction-band bottom, and at so high a charge, (0/−2) may not lie in the gap at all, given the error of the correction for the cell's size."], "on_the_method": {"known_error": "This sort of defect wasn't checked systematically, but donors' levels deeper than 0.1 eV were 0.3 eV from measured ones on average, and anion vacancies' 0.5 eV."}}, "run_times": {"this_property": ["Our DFT code, r²SCAN single point (34 atoms, 24 k-points): 27 s on 4 vCPUs (AMD EPYC).", "Our DFT code, HSE06 single point with band energies (34 atoms, 24 k-points, bands at 4 k-points): 5.6 min on 32 vCPUs (AMD EPYC).", "Our DFT code, r²SCAN single point with band energies (34 atoms, 40 k-points, bands at 4 k-points): 17 s on 16 vCPUs (AMD EPYC).", "Our DFT code, r²SCAN DFPT Γ-point phonons, permittivity and Born charges with their ground state (34 atoms, 36 k-points, 243-point k-mesh for the density and further k-points of its own for the field's response): 6.6 min on 16 vCPUs (AMD EPYC).", "pydefect, finite-size charge corrections, 21 runs: 2 to 3 s each on 4 vCPUs (AMD EPYC), summing to 48 s.", "Its runs, timed or not, include those on the perfect crystal, and the semilocal search for the defect's structures."]}}